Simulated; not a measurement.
{"step": "Ni(tmeda)Cl2* → Ni(tmeda)Cl* + Cl*", "covered_by": "N(CH3)2*, 4 in the cell, or 2.6 a nm²", "abbreviations": {"tmeda": "tetramethylethylenediamine, C6H16N2"}, "face": "NiSi(111)", "about": "Part of a network of reactions for the thermal atomic layer deposition of NiSi on itself. The slab was cut from the crystal at rev-vdW-DF2's lattice (a = 5.156, b = 3.364, c = 5.600 Å), and is 8.2 Å thick, with its lowest 57% of atoms held and Ni and Si outermost. In rev-vdW-DF2 it had the lowest surface energy, by only 1 to 3%, of 39 endings of 9 low-index faces that aren't polar, each in its smallest cell, at chemical potentials midway between those of the film's equilibria with its two neighbouring solids. In rev-vdW-DF2's tests of this slab with Cl, CO and an adatom, a finer k-mesh than the energies' moved an energy of adsorption by up to 0.01 eV (0.8%), a wider cell (where the site was the same) by 0.009 eV (0.7%), and more held layers by 0.03 eV (2.3%), where the percentages are of those energies' mean size.", "method": "Plane-wave PAW DFT in our DFT code. rev-vdW-DF2 made the structures and vibrations, from starts that learned potentials proposed, and r²SCAN+rVV10, optB88-vdW and RPBE are single points on those structures. optB88-vdW is close kin to rev-vdW-DF2, so their agreement shows little. RPBE has no dispersion, so it binds large fragments too weakly, to the slab and to each other. A star marks what is adsorbed. Energies are electronic, with no zero-point energy unless they say so. PET-MAD ran with D3 dispersion. The slab is Ni56Si64, with its lowest 68 atoms held, in a cell of 1.54 nm² by 27.5 Å, with a dipole correction. Its k-mesh is 2×2 shifted for structures and 3×3 shifted for energies, which are extrapolated from a Gaussian smearing of 0.2 eV. Each energy had a search for lower electronic states. rev-vdW-DF2's also tested for a magnet, and the other methods have spin only where it found one. In a bond or a structure the slab's atoms are marked (s) and the layer's (l), and z is from the slab's highest atom under the layer alone. Atoms count as bonded within 1.22 times the sum of their covalent radii plus 0.1 Å, and hollows of different stacking aren't told apart. Wavenumbers are with the slab held still, so by the reduced mass the stretch of a bond to one of its atoms is too low, by up to about half where that atom is much the lighter. The layer is held still too, so the stretch of a heavy atom's bond to one of its light atoms can be several times too low. The layer's copies are spectators, and whatever the equation names is added to them. Every structure has that same count, which stay whole on the slab but are arranged anew, and its energy is taken against the layer alone, as its own search arranged it, which needn't be the lowest way. What is added can squeeze the spectators into the rest of a small cell, which can cost more than on a wide face at this coverage. Only a metal atom that is added, bare or in a complex, may bond to spectators, and not if one of its ligands is their like. Any other bond to one counts as another species, and so as another step. Whether such a layer would form, or last at a process's temperature, isn't tested here. Each reactant and product is at its lowest found, in a cell of its own with the whole layer. But Ni(tmeda)Cl2* was sought by landing the free molecule, so a lower form may lie behind a barrier. A path may pass through such a form, and the values still count from the given one.", "the_layer_alone_in_rev-vdW-DF2": {"copies_by_their_bonds": {"N to 1 Si": 4}}, "search": "The learned potential PET-MAD began 18 scans and 40 guesses with the bonds half made, tried tops in 80 further arrangements of the spectators, and refined the lowest. DFT tried 3 of its lowest paths, and a lower one may exist. Moves between sites, of the spectators too, are taken to be faster than the step.", "known_errors": ["Against 15 barriers of small molecules on Ru, Rh, Ir and NiAl, derived from measurements (three are those of functionals that match molecular beams, one of them RPBE), the mean absolute error was 0.41 eV (46% of the mean size) in rev-vdW-DF2, 0.50 (55%) in r²SCAN+rVV10, 0.35 (39%) in optB88-vdW and 0.16 (18%) in RPBE. On average rev-vdW-DF2 put the 7 from the gas 0.56 eV (77%) too low, the 5 splittings on the surface 0.29 eV (31%) too low and the 3 recombinations 0.28 eV (22%) too high. In rev-vdW-DF2, 29 differences between them of over 0.2 eV (0.87 on average) were 58% off, and 86% had the right sign. So rev-vdW-DF2 missed our pass mark (0.2 eV and 25%, with differences under 50% off and 85% right in sign). RPBE met it. Trends between faces are barely tested. No measured case had a halogen, a precursor or a large ligand, or was on Mo or a silicide.", "In all 26 whole reactions that were checked against tabulated enthalpies (of metal halides, carbonyls and RuO₄), all four methods put the way from the gaseous precursor to the film too far uphill, by a mean 1.6 to 1.9 eV a molecule (47% to 57% of the mean size). Their spread doesn't show this error, and how it's shared among the steps is unknown.", "That check is of clean faces. Among spectators only two values were checked, water's binding among O on Ru and CO's barrier to burning among O on Rh (with 0.44 of a layer, against the measured 0.5), and the mean absolute error was 0.18 eV (20% of the mean size) in rev-vdW-DF2, 0.33 (37%) in r²SCAN+rVV10, 0.18 (21%) in optB88-vdW and 0.27 (30%) in RPBE. These are too few for a pass.", "A lower arrangement may exist. A fragment that is no step's reactant has seldom had such a start.", "Of 161 random states and tops on covered faces, a search twice as long from another seed found one lower by over 0.1 eV for 29 (18%), by 1.12 eV at most, and only a higher one for 25. It found one for 1 of the 2 that had none.", "In 14 random cases with no spin in the narrower cells, VASP's r²SCAN+rVV10 gave the saddles' heights over their two ends within 0.008 eV of this program's on average (1.0% of their mean size), and 0.04 eV at worst."], "outcome": "The top is a saddle that was converged on DFT's forces, with a negative curvature along its mode. DFT relaxations from its two sides gave the structures before and after it. Those could stop at 0.05 eV/Å, so either may be a shelf and no true minimum.", "top_above_the_reactants_eV": {"clean": {"rev-vdW-DF2": 0.11, "r²SCAN+rVV10": 0.17, "optB88-vdW": 0.11, "RPBE": 0.06}}, "top_above_the_free_molecule_eV": {"covered": {"r²SCAN+rVV10": -0.14, "optB88-vdW": -0.54, "RPBE": 2.64, "signs": "differ, but only by RPBE's"}, "clean": {"rev-vdW-DF2": -2.1, "r²SCAN+rVV10": -2.01, "optB88-vdW": -2.24, "RPBE": -0.44}}, "rise_of_the_top_from_the_clean_face_eV": {"r²SCAN+rVV10": 1.87, "optB88-vdW": 1.71, "RPBE": 3.07, "signs": "agree"}, "rates": {"about": "By transition-state theory, at kT/h over the highest in free energy of the top and the two sides, with no tunnelling, diffusion or count of equivalent paths. Where two fragments meet, a constant is per site, and is to be multiplied by both coverages. The adsorbate's atoms vibrate harmonically on a rigid slab, with imaginary modes and those under 50 cm⁻¹ raised to that, which understates the entropy of what is loosely bound. They leave out the layer's own vibrations and the entropy of its arrangements. The products apart have no energy here, so no rise to them is counted.", "°C": [200, 300, 400], "forward": {"rev-vdW-DF2_zero_point_change_to_the_top_eV": -0.04, "rev-vdW-DF2_prefactor_over_the_top_at_300_°C_per_s": "2.0e+12", "log10_rate_constant_per_s": {"rev-vdW-DF2": [6.6, 7.6, 8.4], "r²SCAN+rVV10": [10.0, 10.5, 10.8], "optB88-vdW": [6.6, 7.7, 8.4], "RPBE": [-5.6, -2.5, -0.2], "range": [15.6, 13.0, 11.0], "range_without_RPBE": [3.4, 2.9, 2.4]}}, "from_the_gas": {"about": "Of an ideal gas that is trapped at every collision, and then either leaves or takes this step, on 15 sites a nm². It assumes a free way to where the path begins, which may be a ready hole in the layer, so the real chance may be orders of magnitude lower.", "collisions_per_site_and_s_at_10_Pa": [5200.0, 4700.0, 4300.0], "log10_chance_per_collision_if_the_way_in_is_free": {"rev-vdW-DF2": [-2.4, -2.8, -3.0], "r²SCAN+rVV10": [-3.9, -4.0, -4.0], "optB88-vdW": [-0.2, -0.6, -1.1], "RPBE": [-33.5, -28.4, -24.8], "range": [33.3, 27.8, 23.7], "range_without_RPBE": [3.7, 3.4, 2.9]}}}, "in_rev-vdW-DF2": {"apart": {"Ni(tmeda)Cl2*": "no bond to the slab"}, "along_the_path": {"before": {"eV_against_the_top_on_the_structures_mesh": -0.14, "parting_Ni1–Cl26_Å": 2.4, "bonded": "Cl to 1 Si (×2)"}, "top": {"eV_against_the_top_on_the_structures_mesh": 0.0, "parting_Ni1–Cl26_Å": 3.3, "bonded": "Ni to 1 Ni; Cl to 1 Si (×2)"}, "after": {"eV_against_the_top_on_the_structures_mesh": -0.61, "parting_Ni1–Cl26_Å": 4.36, "bonded": "Ni to 2 Ni and 2 Si; Cl to 1 Si (×2)"}}, "at_the_top": {"bonds_to_the_slab_Å": {"Ni1–Ni(s)": [2.64], "Cl26–Si(s)": [2.17], "Cl27–Si(s)": [2.31]}, "own_bonds_Å": {"Ni1–N6": 2.1, "C2–N6": 1.48, "N6–C7": 1.48, "N6–C11": 1.5, "C11–C14": 1.51, "Ni1–N17": 2.09, "C14–N17": 1.48, "N17–C18": 1.48, "N17–C22": 1.47, "Ni1–Cl27": 2.27}, "bader_charge_e": -0.7, "bader_charges_e": {"N6": -0.93, "C7": 0.3, "C11": 0.29, "C14": 0.31, "N17": -0.94, "C18": 0.31, "C22": 0.3, "Cl26": -0.76, "Cl27": -0.67}, "work_function_eV": {"the_layer_alone": 3.89, "with_it": 3.01}, "moment_of_the_cell_μB": 1.12, "wavenumbers_cm-1": "51i 53 57 71 82 84 90 115 116 124 163 181 185 188 202 216 235 245 265 270 295 303 356 372 420 423 440 450 482 585 758 783 919 941 982 990 1011 1034 1049 1077 1083 1111 1145 1165 1193 1223 1234 1257 1276 1336 1365 1383 1389 1409 1412 1416 1424 1425 1431 1435 1441 1445 1446 1453 1463 2855 2870 2875 2880 2884 2947 2970 2991 2991 2996 3002 3009 3033 3039 3052 3068", "to_the_nearest_spectators_Å": ["H3–N(l) 2.33", "H24–H(l) 2.39", "Cl27–H(l) 2.83"], "structure_Å": "Ni1 0.00 0.00 2.30; C2 2.82 -0.86 2.68; H3 2.59 -1.74 2.07; H4 3.69 -1.08 3.33; H5 3.07 -0.01 2.03; N6 1.64 -0.50 3.50; C7 2.04 0.60 4.41; H8 2.42 1.43 3.81; H9 1.17 0.96 4.98; H10 2.82 0.26 5.11; C11 1.23 -1.68 4.34; H12 2.06 -2.40 4.41; H13 1.03 -1.33 5.36; C14 0.00 -2.35 3.77; H15 -0.37 -3.13 4.47; H16 0.23 -2.84 2.81; N17 -1.05 -1.35 3.50; C18 -1.53 -0.68 4.73; H19 -2.33 0.01 4.45; H20 -1.93 -1.43 5.44; H21 -0.73 -0.11 5.21; C22 -2.20 -2.01 2.86; H23 -2.95 -1.26 2.58; H24 -2.66 -2.74 3.56; H25 -1.87 -2.53 1.95; Cl26 1.65 2.84 1.93; Cl27 -1.66 1.52 2.01; Ni(s) 0.54 0.00 -0.29; Si(s) 1.80 1.96 -0.05; Si(s) -1.42 1.13 -0.25; N(l) 2.91 -4.03 1.78; H(l) -4.47 -4.28 3.33; H(l) -4.33 0.90 1.31"}}, "notes": ["Each method takes the free molecule at its own lowest spin, with 0 unpaired electrons in rev-vdW-DF2, but 2 in r²SCAN+rVV10 and 2 in RPBE. On the surface they all began from rev-vdW-DF2's spin, so one that favours another may bind it too weakly, by up to several tenths of an eV.", "Ni(tmeda)Cl2* is bound differently on the clean face (Ni to 1 Si; Cl to 1 Si (×2)), so the two faces' values are of unlike states.", "In RPBE the reactant lies above the free molecule at this structure, so barriers and rates from that state mean little there."], "doubts": ["The barrier to getting through the layer from the gas has no estimate here, and may be what limits this step.", "Some of these results are doubtful; see the notes after them."], "notes_on_the_results": {"doubts": ["In rev-vdW-DF2 1 of 5 starts of Ni(tmeda)Cl2* didn't stay as they were. The lowest of those became Ni(tmeda)Cl* + Cl*, 0.02 eV above the given state, which may be short-lived.", "On PET-MAD 17 of 112 starts of Ni(tmeda)Cl2* on the clean face broke up, so it may split as it lands. Its state is only the lowest that stayed whole."]}, "run_times": ["a search for a fragment's layers with the learned potential PET-MAD (228 atoms): 10,190 s on 16 vCPUs (Intel Xeon).", "anneals by molecular dynamics, and relaxations with a learned potential, and not DFT (156 atoms): 132 s on one shared H100.", "relaxations with a learned potential, and not DFT (156 atoms): 4 s on one shared H100.", "rev-vdW-DF2 relaxation of a slab in our DFT code, 4 runs (156 atoms): 321 to 933 s each on 16 vCPUs (AMD EPYC, Intel Xeon).", "rev-vdW-DF2 single point on a slab in our DFT code, with a search for lower electronic states, 3 runs (156 atoms): 68 to 807 s each on 16 vCPUs (AMD EPYC, Intel Xeon).", "a search for a fragment's poses with the learned potential PET-MAD (147 atoms): 1,884 s on 16 vCPUs (AMD EPYC).", "a search for a step's saddles with the learned potential PET-MAD, 2 runs (147 to 183 atoms): 2,157 to 3,944 s each on 16 vCPUs (AMD EPYC, Intel Xeon).", "a search for a fragment's poses among spectators with the learned potential PET-MAD (183 atoms): 878 s on 16 vCPUs (AMD EPYC).", "rev-vdW-DF2 search for a saddle and its ends in our DFT code, with the learned potential PET-MAD choosing the steps (183 atoms): 4,233 s on 16 vCPUs (Intel Xeon).", "r²SCAN+rVV10 single point on a slab in our DFT code, with a search for lower electronic states (156 atoms): 366 s on 16 vCPUs (Intel Xeon).", "optB88-vdW single point on a slab in our DFT code, with a search for lower electronic states (156 atoms): 122 s on 16 vCPUs (Intel Xeon).", "RPBE single point on a slab in our DFT code, with a search for lower electronic states (156 atoms): 94 s on 16 vCPUs (Intel Xeon).", "rev-vdW-DF2 single point on a slab in our DFT code, with a search for lower electronic states (183 atoms): 470 s on 32 vCPUs (AMD EPYC).", "r²SCAN+rVV10 single point on a slab in our DFT code, with a search for lower electronic states (183 atoms): 540 s on 32 vCPUs (AMD EPYC).", "optB88-vdW single point on a slab in our DFT code, with a search for lower electronic states (183 atoms): 365 s on 32 vCPUs (AMD EPYC).", "RPBE single point on a slab in our DFT code, with a search for lower electronic states (183 atoms): 456 s on 32 vCPUs (Intel Xeon).", "rev-vdW-DF2 force constants of an adsorbate by finite differences in our DFT code, 5 runs (183 atoms): 1,732 to 2,714 s each on 16 vCPUs (AMD EPYC, Intel Xeon)."]}